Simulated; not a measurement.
{"formula": "CsTlCu2I4", "space_group": "I222", "property": "spin–orbit splittings at the band edges", "method": {"name": "r²SCAN with spin–orbit coupling", "program": "dft", "known_error": "In our tests on 11 semiconductors with no atom heavier than tellurium, r²SCAN's split-off energies were typically 5% under the measured ones (in Carrier and Wei, arXiv:cond-mat/0403409), while its gaps are usually too narrow, and its spin splittings have had only one test against measurement (Sakano et al., arXiv:1205.3005)."}, "notes": ["The bands, and so the gap, were made self-consistent with spin–orbit coupling, with no atom moved.", "Coordinates of k are in the reciprocal axes of the conventional cell.", "The remaining notes are on the crystal's structure and ground state.", "r²SCAN binds monovalent Cu in halides too weakly against divalent Cu and the metal, by 0.3 to 0.5 eV for each Cu atom in our tests against measurement. So it makes the real CuCl, CuBr and CuI unstable, and halides with less Cu too stable.", "r²SCAN+rVV10 puts Cu's and Ag's filled d levels too high, so such a compound's gap is typically 1 to 2 eV too narrow, and can close.", "With spin–orbit coupling a gap in r²SCAN+rVV10 is usually too narrow, so it needn't be nearer the real one than the gap without."], "structure": {"cell": {"a": 8.341, "b": 8.48, "c": 8.818}, "sites": [["Cs", "2a", 0, 0, 0], ["Tl", "2d", 0, 0.5, 0], ["Cu", "4h", 0.5, 0.3508, 0], ["I", "8k", 0.2044, 0.2129, 0.3135]], "relaxed_in": "r²SCAN+rVV10", "starting_structure": "a calculated one from the Alexandria database"}, "values": {"r²SCAN_gap_without_the_coupling_eV": 2.77, "r²SCAN_gap_with_the_coupling_eV": 2.25, "valence_top_at": "near k = (0, 0, 0.67)", "conduction_bottom_at": "near k = (0, 0.83, 0)", "valence_spin_splitting_meV": 98, "conduction_spin_splitting_meV": 250, "conduction_spin_splitting_coefficient_α_eV_Å": 1.2}, "ground_state": {"method": "r²SCAN+rVV10", "program": "dft", "energy_above_hull_meV_per_atom": 100, "magnetic_order": "none"}, "notes_on_the_results": {"notes": ["Without the coupling, neither edge is a threefold level that lies clear of the other bands, so no split-off energy is given.", "Spins at the valence edge: the band's two branches lie 98 meV apart, with their spins along [0 0 1]. The edge is a valley away from the k-points at which time reversal makes them meet, so it has no linear coefficient. Of such points the band comes nearest to the edge at the zone-boundary point k = (0, 0, 1), 46 meV lower, near which its branches part by 2αk, with α of 0.32 eV Å along [1 0 0], 0.20 along [0 0 1], and next to nothing at right angles to both.", "Spins at the conduction edge: the band's two branches lie 252 meV apart. The edge lies 0.123 Å⁻¹ from the zone-boundary point k = (0, 0, 1), where time reversal makes them meet, and 89 meV lower than the band there. Near that point they part by 2αk, with a linear coefficient α of 1.23 eV Å along [0 1 0], 0.81 along [0 0 1], and 0.21 at right angles to both. The spins point towards the point or away from it, in a radial pattern, one way where k lies along [0 1 0] and the other way where it lies across that. Their component along any one axis makes up at most 73% of their squared length, with each direction of k weighted by its splitting squared. But the spin–orbit field that splits the branches keeps less to one axis than the spins do, since they follow it more fully along some axes than along others. The field's share, which is the largest α² over the sum of α² along α's three principal axes, is 69%, and counts as the overall share. Rashba's pattern makes up 0% of the spins' squared length, with the same weights."]}, "run_times": {"this_property": ["r²SCAN single point, 2 runs (8 atoms): 14 s (3×3×3 k-mesh) and 14 s (5×5×5 k-mesh) on 4 vCPUs (Intel Xeon).", "r²SCAN single point with band energies, 3 runs (8 atoms, 3×3×3 k-mesh): from 26 s (bands at 15 k-points) to 49 s (bands at 56 k-points) on 4 vCPUs (Intel Xeon), summing to 2.0 min.", "r²SCAN+SOC single point with band energies (8 atoms, 3×3×3 k-mesh, with a search for the band edges over many further k-points): 65 s on 16 vCPUs (Intel Xeon).", "Together these used 27 vCPU-minutes."]}}